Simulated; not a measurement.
{"formula": "Mn3Fe3Te2O16", "space_group": "P1", "property": "electric field gradients and quadrupole couplings", "method": {"name": "r²SCAN+U (U = 1.7 eV on Mn and 2.5 eV on Fe)", "program": "dft", "known_error": "In our tests on 74 crystals, none a known magnet or with a U, 83 quadrupole couplings lay typically 10% from the measured ones, but small ones can be far off, and in four salts with nearly degenerate d orbitals Fe's Mössbauer splittings were mostly 1.6 to 3 times too large."}, "notes": ["The gradients are for atoms at rest. Vzz is the tensor's principal value of largest size. A coupling is the size of eQVzz/h, for the isotope's tabulated quadrupole moment Q (Stone, IAEA, INDC(NDS)-0833, 2021). A site's number counts its element's sites in the structure's order.", "Spin–orbit coupling is left out, which can move the gradients at and beside Te. In our tests it moved some heavy elements' by next to nothing, and Bi's in Bi₂Se₃ by over half.", "The gradients are those of the magnetic state, whose order, uneven filling of the orbitals or slight distortion can give a site a gradient or an asymmetry that the structure's symmetry forbids. Where it makes a site's atoms differ, the largest is given. An NQR line leaves out the hyperfine field of that order, which would split it.", "The remaining notes are on the crystal's structure and ground state.", "In our tests on oxides, the gap in r²SCAN with a U missed measured ones by 0.5 eV on average, and was about as often too wide as too narrow.", "r²SCAN+U can choose the wrong magnetic order, or give one to a crystal that really has none."], "caution": "Some of these results are doubtful; see the notes after them.", "values": {"sites": {"Mn1": {"Vzz_1e21_V_per_m2": -2.2, "asymmetry": 0.98, "isotope": "55Mn", "quadrupole_coupling_size_MHz": 17.5, "highest_NQR_line_MHz": 4.65}, "Mn2": {"Vzz_1e21_V_per_m2": -6.07, "asymmetry": 0.23, "Vzz_axis": "towards a neighbouring O", "isotope": "55Mn", "quadrupole_coupling_size_MHz": 48.4, "highest_NQR_line_MHz": 14.4}, "Mn3": {"Vzz_1e21_V_per_m2": -8.98, "asymmetry": 0.13, "Vzz_axis": "towards a neighbouring O", "isotope": "55Mn", "quadrupole_coupling_size_MHz": 71.6, "highest_NQR_line_MHz": 21.4}, "Fe1": {"Vzz_1e21_V_per_m2": -6.9, "asymmetry": 0.68}, "Fe2": {"Vzz_1e21_V_per_m2": -7.34, "asymmetry": 0.61}, "Fe3": {"Vzz_1e21_V_per_m2": -8.39, "asymmetry": 0.53}, "Te1": {"Vzz_1e21_V_per_m2": -5.83, "asymmetry": 0.26}, "Te2": {"Vzz_1e21_V_per_m2": -5.73, "asymmetry": 0.92}, "O1": {"Vzz_1e21_V_per_m2": 12.1, "asymmetry": 0.73, "isotope": "17O", "quadrupole_coupling_size_MHz": 7.49, "highest_NQR_line_MHz": 2.07}, "O2": {"Vzz_1e21_V_per_m2": 12.1, "asymmetry": 0.78, "isotope": "17O", "quadrupole_coupling_size_MHz": 7.48, "highest_NQR_line_MHz": 2.05}, "O3": {"Vzz_1e21_V_per_m2": -5.17, "asymmetry": 0.75, "isotope": "17O", "quadrupole_coupling_size_MHz": 3.2, "highest_NQR_line_MHz": 0.882}, "O4": {"Vzz_1e21_V_per_m2": 12.9, "asymmetry": 0.71, "isotope": "17O", "quadrupole_coupling_size_MHz": 8.01, "highest_NQR_line_MHz": 2.22}, "O5": {"Vzz_1e21_V_per_m2": 8.92, "asymmetry": 0.6, "isotope": "17O", "quadrupole_coupling_size_MHz": 5.52, "highest_NQR_line_MHz": 1.56}, "O6": {"Vzz_1e21_V_per_m2": -8.54, "asymmetry": 0.83, "isotope": "17O", "quadrupole_coupling_size_MHz": 5.29, "highest_NQR_line_MHz": 1.44}, "O7": {"Vzz_1e21_V_per_m2": -8.72, "asymmetry": 0.79, "isotope": "17O", "quadrupole_coupling_size_MHz": 5.4, "highest_NQR_line_MHz": 1.48}, "O8": {"Vzz_1e21_V_per_m2": -8.69, "asymmetry": 0.9, "isotope": "17O", "quadrupole_coupling_size_MHz": 5.38, "highest_NQR_line_MHz": 1.45}, "O9": {"Vzz_1e21_V_per_m2": 12.1, "asymmetry": 0.48, "isotope": "17O", "quadrupole_coupling_size_MHz": 7.52, "highest_NQR_line_MHz": 2.16}, "O10": {"Vzz_1e21_V_per_m2": 4.86, "asymmetry": 0.64, "isotope": "17O", "quadrupole_coupling_size_MHz": 3.01, "highest_NQR_line_MHz": 0.844}, "O11": {"Vzz_1e21_V_per_m2": 11.7, "asymmetry": 0.63, "isotope": "17O", "quadrupole_coupling_size_MHz": 7.26, "highest_NQR_line_MHz": 2.04}, "O12": {"Vzz_1e21_V_per_m2": 12.1, "asymmetry": 0.75, "isotope": "17O", "quadrupole_coupling_size_MHz": 7.47, "highest_NQR_line_MHz": 2.06}, "O13": {"Vzz_1e21_V_per_m2": 9.64, "asymmetry": 0.4, "isotope": "17O", "quadrupole_coupling_size_MHz": 5.97, "highest_NQR_line_MHz": 1.74}, "O14": {"Vzz_1e21_V_per_m2": -4.53, "asymmetry": 0.82, "isotope": "17O", "quadrupole_coupling_size_MHz": 2.8, "highest_NQR_line_MHz": 0.763}, "O15": {"Vzz_1e21_V_per_m2": 4.06, "asymmetry": 0.49, "isotope": "17O", "quadrupole_coupling_size_MHz": 2.51, "highest_NQR_line_MHz": 0.722}, "O16": {"Vzz_1e21_V_per_m2": -9.65, "asymmetry": 0.91, "isotope": "17O", "quadrupole_coupling_size_MHz": 5.97, "highest_NQR_line_MHz": 1.6}}}, "structure": {"cell": {"a": 5.883, "b": 5.925, "c": 9.127, "alpha": 91.4, "beta": 90.98, "gamma": 119.55}, "sites": [["Mn", "1a", 0, 0, 0], ["Mn", "1a", 0.009, 0.5078, 0.0051], ["Mn", "1a", 0.181, 0.3374, 0.5047], ["Fe", "1a", 0.4994, 0.0099, 0.0052], ["Fe", "1a", 0.6752, 0.8297, 0.5043], ["Fe", "1a", 0.6768, 0.336, 0.5007], ["Te", "1a", 0.1676, 0.8228, 0.2813], ["Te", "1a", 0.5, 0.5044, 0.7813], ["O", "1a", 0.012, 0.9859, 0.3937], ["O", "1a", 0.0197, 0.5118, 0.3947], ["O", "1a", 0.146, 0.8166, 0.9055], ["O", "1a", 0.1871, 0.3581, 0.8909], ["O", "1a", 0.2996, 0.1078, 0.1458], ["O", "1a", 0.3061, 0.674, 0.135], ["O", "1a", 0.342, 0.6325, 0.6351], ["O", "1a", 0.3437, 0.2099, 0.6372], ["O", "1a", 0.488, 0.9835, 0.3912], ["O", "1a", 0.4839, 0.4839, 0.4012], ["O", "1a", 0.6555, 0.8249, 0.8915], ["O", "1a", 0.6583, 0.3444, 0.8946], ["O", "1a", 0.7862, 0.6409, 0.648], ["O", "1a", 0.8536, 0.1834, 0.0921], ["O", "1a", 0.8596, 0.1781, 0.5935], ["O", "1a", 0.8709, 0.6516, 0.1423]], "relaxed_in": "r²SCAN+U (U = 1.7 eV on Mn and 2.5 eV on Fe)", "starting_structure": "a calculated one from the Alexandria database"}, "ground_state": {"method": "r²SCAN+U", "program": "dft", "energy_above_hull_meV_per_atom": 106, "magnetic_order": "ferrimagnetic", "kind_of_order_is_decided_in_this_method": false}, "notes_on_the_results": {"notes": ["By Löwdin's projections, Mn1's d orbitals hold 5.03 electrons, and dxy + dx²−y² − (dxz + dyz)/2 − dz² is −0.08, with z along the axis of Vzz; Mn2's d orbitals hold 4.96 electrons, and dxy + dx²−y² − (dxz + dyz)/2 − dz² is −0.05, with z along the axis of Vzz; Mn3's d orbitals hold 4.97 electrons, and dxy + dx²−y² − (dxz + dyz)/2 − dz² is −0.10, with z along the axis of Vzz. These counts move charge from anions to cations, so they compare only between sites with like neighbours, and to about 0.03 electron. A positive imbalance makes Vzz more positive, but uneven p orbitals, which aren't counted, often outweigh it.", "Where the asymmetry is near 1, Vzz's sign and axis say little.", "The remaining notes are on the crystal's structure and ground state.", "The magnetic order is undecided, since the lowest states are too close to rank with confidence.", "The gap depends on the order: in r²SCAN+U and on the same k-points, another state, with opposed spins and no net moment, has a gap that is 0.09 eV narrower.", "The electrons with a U may settle in several states, and this is the lowest that a search found in this cell."]}, "run_times": {"this_property": ["r²SCAN+U single point with electric field gradients (24 atoms, 168 k-points, spin-polarised): 2.7 min on 16 vCPUs (AMD EPYC).", "r²SCAN+U single point (24 atoms, 168 k-points, spin-polarised): 3.2 min on 16 vCPUs (AMD EPYC).", "Together these used 95 vCPU-minutes."]}}